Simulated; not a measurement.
{"formula": "Na2InSbSe4", "space_group": "P2/m", "property": "Mössbauer parameters", "of": {"nucleus": "121Sb"}, "method": {"name": "r²SCAN+rVV10", "program": "dft", "known_error": "In our tests its isomer shifts missed 16 measured ones by 0.5 mm/s on average, and its quadrupole couplings missed 83 measured ones of various elements, three of them Sb's, by 10% in the median."}, "notes": ["The parameters are for atoms at rest. Velocities are for the γ ray of 37.13 keV. The coupling is eQVzz, for the ground level's tabulated quadrupole moment Q of −543 mb (Stone, IAEA, INDC(NDS)-0833, 2021).", "The isomer shift is against InSb, from the density at the nucleus by a straight line that is fitted to the measured shifts of 16 sites. In our tests that line put InSb itself at +0.47 mm/s, and not at zero. How well it ranks similar crystals hasn't been tested.", "Spin–orbit coupling is left out, which can move the gradients at and beside In and Sb. In our tests it moved some heavy elements' by next to nothing, and Bi's in Bi₂Se₃ by over half.", "The remaining notes are on the crystal's structure and ground state.", "Without spin–orbit coupling, a narrow gap in r²SCAN+rVV10 of a compound of Sb, Te, Hg or Tl can be too wide as well as too narrow."], "structure": {"cell": {"a": 6.997, "b": 4.037, "c": 7.332, "beta": 108.55}, "sites": [["Na", "1a", 0, 0, 0], ["Na", "1e", 0.5, 0.5, 0], ["In", "1f", 0, 0.5, 0.5], ["Sb", "1g", 0.5, 0, 0.5], ["Se", "2m", 0.2328, 0, 0.7263], ["Se", "2n", 0.247, 0.5, 0.2666]], "relaxed_in": "r²SCAN+rVV10", "starting_structure": "a calculated one from the Alexandria database"}, "values": {"sites": {"Sb": {"isomer_shift_mm_per_s": -8.56, "quadrupole_coupling_mm_per_s": -0.51, "Vzz_1e21_V_per_m2": 1.17, "asymmetry": 0.44, "Vzz_axis": "at 53° to its shortest bond (to Se)"}}}, "ground_state": {"method": "r²SCAN+rVV10", "program": "dft", "energy_above_hull_meV_per_atom": 21, "magnetic_order": "none"}, "notes_on_the_results": {"notes": ["By Löwdin's projections, Sb's valence shell holds 1.96 s and 2.35 p electrons, of which the p orbital along the axis of Vzz holds 0.79 electrons, and the two across it 0.78 each on average. These counts move charge from anions to cations, so they compare only between sites with like neighbours, and to about 0.03 electron. In our tests an imbalance of under 0.2 electron followed the gradient poorly. In a few test crystals an s electron was worth about −19 mm/s of shift, and a p electron +1."]}, "run_times": {"this_property": ["r²SCAN+rVV10 single point with electric field gradients (8 atoms, 200 k-points): 24 s on 4 vCPUs (Intel Xeon).", "r²SCAN+rVV10 single point (8 atoms, 200 k-points): 44 s on 4 vCPUs (Intel Xeon).", "Together these used 4.5 vCPU-minutes."]}}